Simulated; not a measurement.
{"formula": "BN", "space_group": "Fmm2", "property": "core-level shift in X-ray photoemission", "of": {"line": "N 1s", "reference": "TiN, in space group 225"}, "method": {"name": "r²SCAN without spin–orbit coupling, with a core electron taken out of one atom in a supercell of 64 atoms, and the valence electrons relaxed (ΔSCF). Our own script subtracts the reference crystal's result", "program": "VASP 6.6.1, with our DFT code and pydefect 0.10.1 for a charged supercell's images", "known_error": "In our tests on 31 lines of mostly covalent crystals with a gap and no oxygen or halogen, it missed the measured shifts by 0.3 eV on average, usually too high, and by about 0.9 in diamond, AlN and ZnS, while in ionic oxides most shifts were about 1 eV too high."}, "notes": ["The hole leaves the supercell charged. The screening part includes a correction of +0.67 eV for its periodic images, with the electrons' permittivity of 2.6 to 4.5 that our DFT code gives in r²SCAN.", "Counted from the valence band's top, as the known error's measurements of such crystals are too, a shift tells as much of that top as of the atom's charge. Counted from the Fermi level, as most spectra are, the line would lie higher by up to that top's real distance from the conduction band. The top is r²SCAN's, whose error differs between kinds of state, so a small shift between two crystals with unlike tops may be the functional's.", "A positive shift is a higher binding energy than the reference's. The initial-state part is from the level's depth in the ground state, and the screening part is positive where the hole is screened less well than in the reference. Satellites, vibrations and surfaces are left out.", "The level's depth is from the crystal's own cell, and the screening part from two runs of the supercell with the same settings, with the hole and without. There the hole's atom is a species of its own, and the others may have softer PAW files.", "The reference was calculated at its measured structure.", "The remaining notes are on the crystal's structure and ground state.", "The gap in r²SCAN+rVV10 is typically 20 to 30% too narrow, by our tests."], "structure": {"cell": {"a": 2.502, "b": 6.587, "c": 4.327}, "sites": [["B", "4a", 0, 0, 0], ["N", "4a", 0, 0, 0.3335]], "relaxed_in": "r²SCAN+rVV10", "starting_structure": "a calculated one from the Materials Project"}, "values": {"binding_energy_from_the_valence_band_top_eV": 396.57, "binding_energy_shift_eV": -0.6, "initial_state_part_eV": -2.82, "screening_part_eV": 2.22, "counted_from": "the valence band's top", "reference_counted_from": "the Fermi level"}, "ground_state": {"method": "r²SCAN+rVV10", "program": "our DFT code", "energy_above_hull_meV_per_atom": 0, "magnetic_order": "none"}, "run_times": {"this_property": ["Our DFT code, r²SCAN DFPT permittivity and Born charges with their ground state (2 atoms, 480 k-points, further k-points of its own for the field's response): 4 s on 4 vCPUs (AMD EPYC).", "pydefect, image-charge correction: 1 s on 4 vCPUs (AMD EPYC).", "Its runs, timed or not, include those on its reference."]}}